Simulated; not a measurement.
{"material": "amorphous SiO₂/largely crystalline HfO₂ with an oxide layer of Sc, at 10.9×10¹⁴ cations/cm²", "family": "thinner and thicker dipole layers between amorphous silica and largely crystalline hafnia", "design": {"dopant": "Sc", "codopant": null, "share": 50, "cations": 12}, "added_cations_1e14_per_cm2": {"Sc": 10.88}, "method": "Learned potentials made this structure. NEP89 quenched the two films, and PET-MAD relaxed them, and then, with every mass set to 25 u, melted the middle of the stack at 5000 K, held it at 3200 K for 4.5 ps, cooled it to 1400 K in 9 ps and then to 100 K, and relaxed it. r²SCAN at 500 eV (PAW, Γ point, dipole correction) then relaxed it for up to 12 steps, towards 0.12 eV/Å. Atoms tagged 0 stayed where the potentials put them, and those tagged 2 moved as one body. The undoped stacks' and crystalline oxides' values were calculated beforehand in the DFT code, with the same PAW files. A threshold shift is the vacuum step of a blank, which is the same stack with a layer of HfO₂, less this stack's. The blank's layer has as many cations as this one. What HSE06 adds to the blank is taken from a blank with eight. No cell was tested for whether bonds still join the silica to the hafnia.", "check_against_measurements": "At this dose the method failed its check. With La, Al and Y, mean shifts from the blank were 0.37 V off, where predicting no shift gives 0.29, though the three came out in the measured order. From the stack with no layer, which wasn't the check's zero, they were 0.20 V off. The measured values were interpolated or scaled from other doses, and the other elements and quantities are unchecked at this one. Measured with Sc alone, in other stacks: −0.05 V for a whole film of its oxide, with fixed charge taken out (Adachi et al., ECS Transactions 11(4), 157, 2007).", "limits": "There is no silicon channel, gate metal or fixed charge, and the layer was put at the interface by hand. The potentials have no explicit long-range electrostatics. PET-MAD's energies favour large dipoles more than r²SCAN's do, so it probably exaggerates differences between layers. The slab's free faces can set its gap. The melt's height is fixed by an assumed volume for each oxide, which the added thickness mostly repeats.", "note": "This is one small glass. Its step scatters from glass to glass by 0.6 to 1.2 V, depending on the layer, so only the mean of many is a prediction. A state's shares are as the DFT code divides it among the atoms, and another division would give other shares.", "zero_of_the_shifts": "The blank only adds HfO₂ to HfO₂, which should shift nothing, yet its vacuum step lies 0.41 ± 0.05 V from that of the stack with no layer, for an unknown cause. So the zero of these shifts is unsure by about that much, and those from the blank were mostly more negative than the measured ones. This layer's mean shift is negative from the blank and positive from the stack with no layer, so the calculation doesn't show which way it moves a threshold.", "threshold_shift_of_all_cells_V": {"mean": -0.152, "standard_error": 0.078, "cells": 127, "mean_from_the_stack_with_no_layer": 0.263}, "r2SCAN": {"vacuum_step_hafnia_less_silica_eV": -1.945, "slab_gap_eV": 3.843, "highest_filled_state_shares": {"O": 0.95, "Si": 0.02, "Hf": 0.0, "Sc": 0.02}, "lowest_empty_state_shares": {"O": 0.34, "Si": 0.0, "Hf": 0.38, "Sc": 0.28}, "threshold_shift_V": 0.228, "largest_force_left_eV_per_angstrom": 0.103, "dopants": {"Sc": {"effective_coordination_number": 4.9, "oxygen_bond_angstrom": 2.065, "share_of_its_oxygens_on_Si": 0.51, "share_of_its_oxygens_on_Hf": 0.4}}, "Si_O_Si_bridges": 38, "oxygens_on_one_Si": 20, "O_O_bonds": 0}, "structure_from_the_learned_potentials": {"cell_angstrom": [10.5, 10.5, 30.0], "elements": "O O Si O O O O O O Si Si Si Si O O Si O Si O O O Si Si O O Si O O Si O O O O Si O Si Si O O Si O O O O O O O O Si O O O Si O O O O Si Si Si Si O Si Si O O O O O Si O O Hf O O Hf O Hf Hf O O O Hf Hf O O Hf O Hf O Hf O O O Hf O Hf O O O O O Hf O O O O O O O O O O O O O O O O Hf O O Hf Hf O O O Hf O O Hf Hf O O O Hf O O Hf Hf O Hf Hf Hf O O Sc O Sc Sc Sc O O Sc O O Sc Sc O Sc O O Sc O O O Sc O O O Sc O Sc O", "tags": "110010010100100011101110111010101001111001101001011001010110000100111010212121212121211122222212111112212222111211112111111211222211222212212122111111111111111111111111111111", "positions_angstrom": [[0.408, 10.475, 12.029], [4.316, 8.679, 10.039], [0.344, 5.976, 6.38], [9.718, 9.804, 5.568], [2.896, 2.255, 9.05], [4.152, 6.838, 8.067], [7.251, 0.693, 5.453], [2.861, 5.152, 12.911], [0.529, 8.757, 7.687], [6.983, 9.388, 11.312], [0.458, 9.596, 9.059], [3.5, 6.407, 6.64], [8.779, 3.318, 13.091], [6.832, 5.11, 6.93], [0.654, 3.058, 8.111], [5.507, 4.121, 6.798], [7.032, 10.233, 9.939], [9.924, 9.221, 11.758], [8.159, 5.447, 9.444], [6.113, 8.684, 8.072], [9.659, 4.202, 14.166], [4.286, 3.019, 9.521], [8.854, 5.34, 10.952], [4.323, 5.068, 6.183], [2.578, 7.866, 11.85], [3.008, 9.114, 10.932], [5.388, 5.576, 12.268], [5.189, 3.599, 8.306], [1.296, 2.035, 9.18], [5.562, 2.706, 5.926], [8.732, 3.792, 11.553], [8.28, 10.356, 7.656], [9.778, 1.985, 13.069], [6.818, 10.139, 8.339], [4.544, 0.043, 5.536], [3.5, 8.408, 15.903], [4.137, 4.532, 12.094], [6.516, 7.859, 11.11], [9.858, 9.027, 10.128], [5.759, 1.071, 6.09], [3.595, 9.379, 7.687], [7.968, 6.09, 12.116], [5.201, 2.0, 10.329], [9.48, 6.137, 7.31], [4.348, 3.07, 12.824], [8.721, 3.647, 7.66], [3.735, 7.748, 5.678], [1.838, 9.327, 9.846], [0.486, 8.895, 6.053], [0.903, 2.246, 10.777], [10.386, 5.818, 11.094], [1.92, 6.02, 6.858], [4.563, 8.34, 8.491], [1.685, 1.874, 13.409], [1.916, 9.595, 5.608], [3.844, 4.263, 10.517], [0.292, 7.362, 5.484], [6.511, 6.772, 12.346], [8.651, 3.632, 17.237], [8.717, 0.44, 6.184], [3.476, 9.358, 6.058], [0.119, 4.393, 5.901], [10.071, 3.192, 6.895], [0.634, 1.543, 12.207], [9.642, 1.796, 6.183], [0.574, 0.648, 8.683], [6.404, 7.645, 13.698], [3.341, 10.482, 11.736], [6.696, 1.515, 16.886], [8.234, 5.179, 7.797], [8.392, 9.505, 12.131], [5.866, 0.78, 7.686], [6.559, 5.87, 23.021], [5.068, 8.041, 18.667], [4.81, 6.984, 22.73], [6.537, 6.778, 19.44], [6.557, 4.497, 24.493], [4.654, 4.072, 20.435], [1.311, 3.207, 24.121], [2.291, 1.648, 16.202], [3.06, 4.498, 24.492], [6.6, 0.448, 20.829], [8.31, 8.457, 24.117], [6.227, 2.751, 15.387], [1.312, 9.712, 22.534], [1.569, 3.273, 18.755], [8.405, 4.173, 20.473], [9.971, 5.63, 20.901], [3.058, 5.87, 23.018], [3.059, 9.747, 24.493], [10.06, 0.624, 23.017], [10.06, 4.5, 24.493], [3.06, 2.057, 24.547], [6.56, 7.307, 24.546], [1.255, 9.355, 20.446], [1.311, 4.461, 22.537], [9.715, 6.843, 18.385], [2.998, 8.362, 20.206], [6.629, 5.569, 21.011], [8.223, 2.99, 18.685], [6.574, 8.408, 20.702], [8.308, 4.462, 22.538], [8.31, 3.206, 24.12], [10.03, 8.418, 19.838], [10.06, 2.059, 24.545], [3.059, 7.306, 24.543], [4.81, 1.735, 22.73], [10.06, 7.31, 24.545], [10.483, 10.3, 15.993], [1.159, 6.345, 18.985], [7.856, 8.079, 18.44], [8.308, 9.711, 22.533], [8.18, 5.628, 19.026], [10.208, 0.338, 20.911], [5.142, 0.098, 18.748], [2.9, 0.367, 20.914], [8.309, 6.986, 22.729], [3.065, 5.672, 20.736], [6.519, 3.12, 20.545], [6.409, 1.735, 19.034], [4.941, 5.556, 19.043], [7.971, 0.15, 18.636], [1.384, 1.846, 20.238], [6.559, 0.621, 23.02], [10.308, 3.129, 20.605], [2.835, 3.128, 20.864], [10.059, 9.75, 24.486], [1.311, 8.457, 24.117], [4.809, 9.708, 22.536], [1.311, 1.738, 22.73], [8.271, 9.562, 20.318], [1.239, 4.735, 20.348], [4.811, 4.459, 22.535], [6.56, 2.057, 24.546], [6.56, 9.748, 24.492], [4.81, 8.454, 24.119], [7.362, 4.108, 16.391], [8.309, 1.738, 22.729], [3.059, 0.621, 23.021], [3.252, 6.762, 18.718], [1.309, 6.987, 22.728], [4.758, 9.502, 20.367], [10.059, 5.872, 23.021], [4.811, 3.206, 24.119], [3.941, 7.059, 15.216], [5.14, 1.119, 14.428], [10.469, 5.423, 15.51], [1.338, 0.192, 18.88], [4.862, 1.179, 12.008], [3.032, 3.405, 17.381], [0.442, 8.448, 14.87], [7.389, 2.86, 13.765], [7.51, 9.675, 15.838], [3.432, 2.072, 14.465], [6.07, 10.146, 12.413], [4.872, 9.288, 16.017], [1.742, 10.373, 16.922], [0.46, 2.417, 15.053], [4.653, 2.848, 18.708], [1.306, 6.52, 12.335], [1.253, 6.57, 14.493], [2.743, 8.35, 17.376], [3.024, 5.396, 15.027], [9.771, 4.827, 17.338], [3.019, 5.4, 17.218], [10.447, 8.152, 12.876], [6.147, 9.469, 14.373], [1.482, 4.02, 15.538], [2.312, 9.272, 15.153], [9.399, 2.384, 16.41], [8.676, 0.47, 16.746], [10.1, 7.326, 16.459], [6.275, 9.388, 17.512], [4.334, 3.554, 15.57]]}, "structure_after_r2SCAN": {"cell_angstrom": [10.5, 10.5, 30.0], "elements": "O O Si O O O O O O Si Si Si Si O O Si O Si O O O Si Si O O Si O O Si O O O O Si O Si Si O O Si O O O O O O O O Si O O O Si O O O O Si Si Si Si O Si Si O O O O O Si O O Hf O O Hf O Hf Hf O O O Hf Hf O O Hf O Hf O Hf O O O Hf O Hf O O O O O Hf O O O O O O O O O O O O O O O O Hf O O Hf Hf O O O Hf O O Hf Hf O O O Hf O O Hf Hf O Hf Hf Hf O O Sc O Sc Sc Sc O O Sc O O Sc Sc O Sc O O Sc O O O Sc O O O Sc O Sc O", "tags": "110010010100100011101110111010101001111001101001011001010110000100111010212121212121211122222212111112212222111211112111111211222211222212212122111111111111111111111111111111", "positions_angstrom": [[0.3, 10.439, 11.874], [4.296, 8.715, 10.039], [0.344, 5.976, 6.38], [9.718, 9.804, 5.568], [2.894, 2.16, 8.987], [4.152, 6.838, 8.067], [7.251, 0.693, 5.453], [2.708, 5.099, 12.749], [0.529, 8.757, 7.687], [6.908, 9.279, 11.234], [0.458, 9.596, 9.059], [3.5, 6.407, 6.64], [8.461, 3.156, 12.86], [6.832, 5.11, 6.93], [0.654, 3.058, 8.111], [5.507, 4.121, 6.798], [7.003, 10.222, 9.934], [9.809, 9.193, 11.616], [8.077, 5.489, 9.405], [6.113, 8.684, 8.072], [9.288, 4.005, 13.996], [4.251, 2.97, 9.457], [8.754, 5.277, 10.888], [4.323, 5.068, 6.183], [2.587, 7.865, 11.872], [2.987, 9.123, 10.954], [5.288, 5.459, 12.114], [5.189, 3.599, 8.306], [1.292, 2.027, 9.141], [5.562, 2.706, 5.926], [8.52, 3.706, 11.352], [8.28, 10.356, 7.656], [9.468, 1.836, 12.82], [6.818, 10.139, 8.339], [4.544, 0.043, 5.536], [3.047, 8.294, 15.623], [4.002, 4.459, 11.983], [6.498, 7.74, 10.987], [9.767, 9.004, 10.003], [5.759, 1.071, 6.09], [3.595, 9.379, 7.687], [7.882, 5.986, 12.094], [5.187, 1.987, 10.276], [9.48, 6.137, 7.31], [4.202, 3.012, 12.749], [8.721, 3.647, 7.66], [3.735, 7.748, 5.678], [1.794, 9.275, 9.881], [0.486, 8.895, 6.053], [0.804, 2.289, 10.69], [10.293, 5.705, 11.039], [1.92, 6.02, 6.858], [4.563, 8.34, 8.491], [1.367, 1.914, 13.256], [1.916, 9.595, 5.608], [3.705, 4.187, 10.418], [0.292, 7.362, 5.484], [6.405, 6.652, 12.227], [8.211, 3.509, 16.937], [8.717, 0.44, 6.184], [3.476, 9.358, 6.058], [0.119, 4.393, 5.901], [10.071, 3.192, 6.895], [0.394, 1.518, 12.031], [9.642, 1.796, 6.183], [0.574, 0.648, 8.683], [6.205, 7.496, 13.576], [3.282, 10.518, 11.744], [6.262, 1.478, 16.571], [8.234, 5.179, 7.797], [8.298, 9.442, 12.066], [5.866, 0.78, 7.686], [6.0, 5.741, 22.669], [4.533, 7.932, 18.352], [4.251, 6.854, 22.378], [5.999, 6.658, 19.121], [5.999, 4.368, 24.141], [4.106, 3.937, 20.1], [0.753, 3.077, 23.769], [1.882, 1.503, 15.934], [2.502, 4.368, 24.14], [6.046, 0.328, 20.496], [7.752, 8.328, 23.765], [5.822, 2.687, 15.053], [0.754, 9.583, 22.182], [1.023, 3.137, 18.425], [7.861, 4.051, 20.124], [9.417, 5.52, 20.523], [2.5, 5.741, 22.666], [2.501, 9.618, 24.141], [9.501, 0.494, 22.665], [9.501, 4.371, 24.142], [2.502, 1.927, 24.196], [6.002, 7.177, 24.194], [0.718, 9.22, 20.114], [0.753, 4.332, 22.185], [9.184, 6.7, 18.114], [2.466, 8.248, 19.895], [6.089, 5.45, 20.673], [7.711, 2.876, 18.365], [6.022, 8.289, 20.386], [7.75, 4.332, 22.186], [7.752, 3.077, 23.768], [9.494, 8.283, 19.553], [9.501, 1.929, 24.193], [2.5, 7.177, 24.191], [4.251, 1.606, 22.378], [9.501, 7.18, 24.193], [10.047, 10.172, 15.719], [0.649, 6.248, 18.678], [7.35, 7.976, 18.175], [7.75, 9.582, 22.181], [7.611, 5.495, 18.67], [9.659, 0.213, 20.568], [4.627, -0.009, 18.417], [2.344, 0.249, 20.572], [7.751, 6.857, 22.377], [2.523, 5.539, 20.404], [5.982, 3.002, 20.211], [5.89, 1.634, 18.697], [4.413, 5.43, 18.738], [7.436, 0.038, 18.33], [0.823, 1.714, 19.893], [6.001, 0.492, 22.668], [9.752, 3.013, 20.27], [2.273, 3.007, 20.527], [9.5, 9.62, 24.134], [0.752, 8.328, 23.765], [4.251, 9.579, 22.184], [0.753, 1.609, 22.378], [7.735, 9.424, 19.991], [0.698, 4.602, 19.996], [4.252, 4.33, 22.183], [6.002, 1.927, 24.194], [6.002, 9.618, 24.14], [4.252, 8.325, 23.767], [6.983, 4.025, 16.028], [7.751, 1.608, 22.377], [2.501, 0.492, 22.669], [2.732, 6.645, 18.424], [0.751, 6.857, 22.376], [4.22, 9.394, 20.028], [9.5, 5.743, 22.669], [4.252, 3.076, 23.767], [3.582, 6.942, 15.013], [4.862, 0.961, 14.205], [10.082, 5.297, 15.286], [0.795, 0.056, 18.551], [4.891, 1.159, 11.948], [2.519, 3.253, 17.069], [0.022, 8.308, 14.669], [7.039, 2.662, 13.432], [7.054, 9.543, 15.633], [3.1, 1.834, 14.226], [5.927, 9.985, 12.293], [4.379, 9.221, 15.77], [1.307, 10.241, 16.641], [0.078, 2.299, 14.852], [4.11, 2.707, 18.408], [1.228, 6.507, 12.184], [0.918, 6.436, 14.314], [2.231, 8.225, 17.068], [2.662, 5.261, 14.846], [9.332, 4.694, 17.105], [2.537, 5.273, 16.959], [10.332, 8.071, 12.655], [5.725, 9.301, 14.179], [1.077, 3.902, 15.371], [1.881, 9.164, 14.854], [8.989, 2.248, 16.177], [8.227, 0.351, 16.48], [9.63, 7.189, 16.202], [5.787, 9.265, 17.246], [3.896, 3.377, 15.357]]}, "run_times": ["melt and quench of 2 cells with the learned potential PET-MAD, 64 runs (174 atoms): 2,165 to 7,647 s each on 4 vCPUs (AMD EPYC, Intel Xeon).", "r²SCAN relaxation, 128 runs (174 atoms): 92 to 1,336 s each on 16 vCPUs (AMD EPYC, Intel Xeon).", "HSE06 single point, 4 runs (174 atoms): 486 to 856 s each on 16 vCPUs (AMD EPYC, Intel Xeon)."]}